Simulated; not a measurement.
{"title": "Cl₂ breaking the last Si–Si back bond of (*Si)SiCl₃, on Si(100)-(2×1), with one Cl on each dimer atom (after 2 Cl₂)", "sort": "cleavage of the last back bond", "process": "chemical etching, by neutral molecules or atoms in a vacuum, with no ions, light or solvent", "equation": "(*Si)SiCl₃ + Cl₂(g) → *SiCl + SiCl₄(g)", "notation": "A star marks an atom that is bound to the rest of the solid, a dot a dangling bond, and (g) one molecule or atom in the gas.", "surface": "Si(100)-(2×1), with one Cl on each dimer atom. The surface had already been through (*Si)₂(*SiCl)SiCl + Cl₂(g) → (*Si)₂SiCl₂ + *SiCl₂. Then came (*Si)₂SiCl₂ + Cl₂(g) → (*Si)SiCl₃ + *SiCl. Each earlier step gave the lowest such product that a search found, whatever its barrier.", "molecules": ["Cl₂, chlorine"], "series": [{"series": "A molecule breaks one of a surface atom's bonds (the proton's relay: none; the surface: Si(100)-(2×1), with one Cl on each dimer atom; the site: 1; the bond: to *Si (a back bond); the atom's end groups: Cl₃; the atom's bonds to the solid: 1; the earlier steps: 2 × Cl₂)", "what_changes": "the etchant", "here": "Cl₂"}, {"series": "A molecule breaks one of a surface atom's bonds (the etchant: Cl₂; the proton's relay: none; the surface: Si(100)-(2×1), with one Cl on each dimer atom; the site: 1; the bond: to *Si (a back bond); the atom's end groups: Cl₃; the atom's bonds to the solid: 1; the earlier steps: 2 × Cl₂)", "what_changes": "the reacting element", "here": "Si"}, {"series": "A molecule breaks one of a surface atom's bonds (the etchant: Cl₂; the proton's relay: none; the surface: Si(100)-(2×1), with one Cl on each dimer atom; the site: 1; the atom's end groups: Cl₃; the atom's bonds to the solid: 1; the earlier steps: 2 × Cl₂; the kind of bond: one to the solid)", "what_changes": "the atom's replaced neighbours", "here": "none, bond to *Si (a back bond)"}, {"series": "A molecule breaks one of a surface atom's bonds (the etchant: Cl₂; the proton's relay: none; the atom's end groups: Cl₃; the atom's bonds to the solid: 1; the earlier steps: 2 × Cl₂; the kind of bond: one to the solid)", "what_changes": "the surface and its site", "here": "Si(100)-(2×1), with one Cl on each dimer atom; site 1; (*Si)SiCl₃; bond to *Si (a back bond)"}, {"series": "A molecule breaks one of a surface atom's bonds (the etchant: Cl₂; the proton's relay: none; the surface: Si(100)-(2×1), with one Cl on each dimer atom; the site: 1; the atom's end groups at first: Cl; the kind of bond: one to the solid; the earlier steps' gas: Cl₂)", "what_changes": "the number of earlier steps on that atom, and where an atom has unlike bonds the one that breaks", "here": "2, (*Si)SiCl₃, bond to *Si (a back bond)"}, {"series": "A molecule breaks one of a surface atom's bonds (the etchant: X₂; the proton's relay: none; the surface: Si(100)-(2×1), with one X on each dimer atom; the site: 1; the bond: to *Si (a back bond); the atom's end groups: X₃; the atom's bonds to the solid: 1; the earlier steps: 2 × X₂)", "what_changes": "the halogen X", "here": "Cl"}], "method": {"slab": "The slab was cut from the bulk crystal, with 7 atomic layers and an H-capped back. The lowest 2 layers and their H are held. For this record DFT relaxed all but the 32 held atoms of the slab's 84 (Si₅₆H₁₆Cl₁₂), in a periodic cell of 10.87 by 10.87 Å at 90° (1.18 nm²) that is 25 Å high.", "dft": "Plane-wave PAW DFT, with a cutoff of 510 eV (around which the plane waves fade out), a 2×2 mesh of k-points shifted from Γ by 0.5 and 0.5 of a step, Gaussian smearing of 0.01 eV and a dipole correction. Each gas is one molecule in a box, at the same cutoff. Structures were converged on r²SCAN+rVV10's own forces, to 0.03 eV/Å unless a doubt says otherwise, by our optimiser, in which a learned potential only chooses the next point. Each energy is then a single point with a search for lower electronic states, magnetic ones included. The values in HSE06-D3(BJ), rev-vdW-DF2, RPBE and ωB97M-V are such single points on r²SCAN+rVV10's structures, and not those methods' own minima or saddles. RPBE has no dispersion term, so can put a state that dispersion binds, as it does a large adsorbed molecule, far too high.", "search": "Paths were searched with the potential PET-MAD (PET-MAD-S 1.6, learned from r²SCAN without spin), with D3(BJ) added. From 1 choice of reacting atoms it relaxed 80 poses with the bonds half made, tried to climb from 16 of them to saddles, and drove the bonds from 26 other starts, and found 0 paths. A path, or another reaction altogether, may exist. Beside those counts, a second search from 40 new starts, with another learned potential, offered DFT no further path. Paths that begin after some other reaction were refused. That was so for 4 of the first search's tries, so another reaction may come first. The lowest product was also sought by a second search, from new starts. A further try sought open lines along which to lead the etchant to the bond, but none looked promising in PET-MAD, so DFT followed none.", "zero_point_terms": "They are harmonic, from the vibrations of 13 atoms at and around the reacting bonds, with all the others held.", "warnings": "The optimiser's points go through the program's interface for dynamics, which can warn of a trajectory's energy whenever the search jumps to an unrelated structure. A real change of electronic state at a given structure shows against its single point, and is then listed as a doubt."}, "known_errors": ["Where 17 saddles from the same search were set against experiments, mostly for small molecules on silicon and metals, r²SCAN+rVV10's energy from the gas was off by 0.38 eV on average (70% of their mean size), and too low in 16. Against seven measured activation energies of eliminations from silanes, halodisilanes and germanes in the gas, r²SCAN+rVV10 with zero-point terms was off by 0.18 eV on average (8%), and missed our mark on the changes between like reactions (0.28 eV off, or about 100% of their mean size). On those molecules ωB97M-V (7%) and CCSD(T) (5%) met our marks. The highest step of one atom's removal didn't predict the measured activation energies of eight whole etches of Si and SiO₂, and missed our mark. Three of those, all by halogens or their atoms, had a stage for which no path to a stable product was found, and the other five were off by 0.8 eV on average (about 80%).", "In a random 44 steps with a whole barrier, a harder search from another seed moved that by a mean 0.04 eV (3%), and lowered no highest saddle by over 0.05 eV, but in two it found only a barrier 0.3 or 0.5 eV (5 or 48%) higher. Of eight with a partial or stray path, it lowered one by 1.05 eV (75% of those barriers' mean). Of 11 with no barrier, it gave a saddle in one. ", "Energies are electronic ones, extrapolated to no smearing, with no zero-point, thermal or entropy terms and no spin–orbit coupling. They hold for this slab and coverage, and the slab's size wasn't varied for this case.", "A surface that earlier steps prepared may not be in its lowest form. ", "The earlier steps leave the group in a pit, where its neighbours' new atoms can press on it, and its leaving relieves that strain. "], "doubts": ["In this step both of the molecule's halves form new bonds. A step in which one atom is taken and the rest escapes as a radical wasn't searched, and may be easier.", "Some of these results are doubtful; see the notes after them."], "reacting_bonds": {"mechanism_searched": "The reacting Si atom gains Cl, and the Si atom from which it parts gains Cl.", "where_the_product's_search_began": "directly", "bonds_to_form": ["Si49–Cl85", "Si41–Cl86"], "bonds_to_break": ["Cl85–Cl86", "Si49–Si41"]}, "outcome": "No path for this step was found, so the barrier is unknown. The search ended thus: “The search with the potential found no path.” The product is the lowest that a separate search with the potential found, relaxed by DFT.", "values": [{"quantity": "barrier", "definition": "No path was found.", "eV": null}, {"quantity": "reaction energy", "definition": "The energy of the products apart less that of the reactants apart. It's negative where the step releases energy.", "eV": {"r²SCAN+rVV10": -4.52, "HSE06-D3(BJ)": -4.21, "rev-vdW-DF2": -4.13, "RPBE": -5.25, "ωB97M-V": -4.33}, "agreement": "The slab's 4 methods with dispersion agree on the sign, and span 0.39 eV, or 9% of r²SCAN+rVV10's value. RPBE, without dispersion, has the same sign as r²SCAN+rVV10.", "zero_point_term_to_add_eV": {"r²SCAN+rVV10": 0.05}}], "states": {"about": "All of these are r²SCAN+rVV10's, unless a key names another method. An atom's number is its place in the cell, and a bonded neighbour is any atom within about 1.3 times the sum of the covalent radii, which at a saddle can be a mere contact. Bader's charges are left out where their basins were doubtful, and on a slab with covalent bonds between like atoms, where their signs can mislead. Löwdin's are on another scale, and are too positive by the electrons that their orbitals miss, as their mean shows. A slab's gap and edges are those of the whole thin slab at its k-points, surface states and underside included, so they aren't the material's own. Those points omit Γ, so they can overstate even the slab's gap, and serve only to compare states. Where a molecule has no bound empty level, its LUMO is a state of its box. The dipole is the whole cell's, and is positive where its positive end is on top.", "in_order": [{"state": "the surface before the step", "is": "a minimum", "lengths_Å": {"Si49–Si41": 2.48}, "bonded_neighbours_Å": {"Si41": "Si50 2.38, Si37 2.43, Si34 2.46, Si49 2.48", "Si49": "Cl73 2.06, Cl81 2.06, Cl83 2.07, Si41 2.48"}, "loewdin_charges_e": {"Si41": 0.02, "Si49": 0.86, "mean of all atoms": 0.05}, "gap_eV": {"r²SCAN+rVV10": 1.65, "HSE06-D3(BJ)": 2.11}, "band_edges_from_the_vacuum_eV": {"r²SCAN+rVV10": {"highest_filled": -6.33, "lowest_empty": -4.67}, "HSE06-D3(BJ)": {"highest_filled": -6.65, "lowest_empty": -4.55}}, "dipole_e_Å": -0.72}, {"state": "the arriving gas", "is": "a molecule of Cl₂", "lengths_Å": {"Cl85–Cl86": 1.99}, "bonded_neighbours_Å": {"Cl85": "Cl86 1.99", "Cl86": "Cl85 1.99"}, "loewdin_charges_e": {"Cl85": 0.05, "Cl86": 0.05, "mean of all atoms": 0.05}, "homo_lumo_gap_eV": {"r²SCAN+rVV10": 3.47, "HSE06-D3(BJ)": 4.75}}, {"state": "the surface after the step", "is": "a minimum", "lengths_Å": {"Si41–Cl86": 2.05}, "bonded_neighbours_Å": {"Si41": "Cl86 2.05, Si37 2.32, Si50 2.32, Si34 2.34", "Cl86": "Si41 2.05"}, "loewdin_charges_e": {"Si41": 0.32, "Cl86": -0.19, "mean of all atoms": 0.04}, "gap_eV": {"r²SCAN+rVV10": 1.57, "HSE06-D3(BJ)": 2.04}, "band_edges_from_the_vacuum_eV": {"r²SCAN+rVV10": {"highest_filled": -6.24, "lowest_empty": -4.67}, "HSE06-D3(BJ)": {"highest_filled": -6.58, "lowest_empty": -4.54}}, "dipole_e_Å": -0.69}, {"state": "the leaving gas", "is": "a molecule of SiCl₄", "lengths_Å": {"Si49–Cl85": 2.02}, "bonded_neighbours_Å": {"Si49": "Cl73 2.02, Cl85 2.02, Cl83 2.02, Cl81 2.02", "Cl85": "Si49 2.02"}, "loewdin_charges_e": {"Si49": 1.19, "Cl85": -0.2, "mean of all atoms": 0.08}, "homo_lumo_gap_eV": {"r²SCAN+rVV10": 7.08, "HSE06-D3(BJ)": 7.89}}]}, "structures": {"about": "Positions in Å of the reacting groups and the atoms that hold them, with the vacuum along +z. The minima and saddles are r²SCAN+rVV10's. The slab is periodic in its plane, so two bonded atoms may be printed a cell apart.", "the surface before the step": "Si34 2.79 8.09 12.64; Si37 5.37 5.47 12.47; Si41 4.25 6.81 14.16; Si49 3.64 6.35 16.51; Si50 6.26 7.76 15.00; Cl73 3.24 8.35 16.79; Cl81 5.39 5.76 17.43; Cl83 2.27 5.55 17.86", "the surface after the step": "Si34 2.73 8.15 12.38; Si37 5.49 5.43 12.20; Si41 4.34 6.91 13.55; Si50 6.04 7.75 14.89; Cl86 3.56 5.68 15.01"}, "notes_on_the_results": {"doubts": ["The layer is crowded, with a Cl of the reacting atom 3.04 Å from another atom's, and the energies include that strain or its relief."]}, "run_times": ["search for the lowest product with the learned potential PET-MAD and D3(BJ), 3 runs (82 to 86 atoms): 218 to 240 s each on 16 vCPUs (AMD EPYC).", "r²SCAN+rVV10 relaxation, with the learned potential PET-MAD choosing the steps, 13 runs (80 to 86 atoms): 18 to 98 s each on 16 vCPUs (AMD EPYC, Intel Xeon).", "r²SCAN+rVV10 single point, with a search for lower electronic states, 16 runs (80 to 86 atoms): 42 to 190 s each on 16 vCPUs (AMD EPYC).", "r²SCAN+rVV10 relaxation of a molecule in the DFT code, with the learned potential PET-MAD choosing the steps, 3 runs (2 to 5 atoms): 10 to 22 s each on 8 vCPUs (AMD EPYC).", "r²SCAN+rVV10 single point of a molecule in the DFT code, with a search for lower electronic states, 3 runs (2 to 5 atoms): 13 to 21 s each on 8 vCPUs (AMD EPYC).", "relaxations with the learned potential PET-MAD and D3(BJ) (84 atoms): 289 s on 8 vCPUs (AMD EPYC).", "search for the step's paths with the learned potential PET-MAD and D3(BJ), 2 runs (86 atoms): 2,486 to 4,098 s each on 16 vCPUs (AMD EPYC, Intel Xeon).", "starts for a second search with the learned potential PET-MAD and D3(BJ), 2 runs (86 atoms): 255 to 264 s each on 8 vCPUs (AMD EPYC).", "searches for saddles and their ends with a learned potential, and not DFT, 2 runs (86 atoms): 77 to 322 s each on one shared H100.", "first guesses at the step's saddles with the learned potential PET-MAD and D3(BJ) (86 atoms): 202 s on 16 vCPUs (Intel Xeon).", "relaxations with a learned potential, and not DFT (81 atoms): 12 s on one shared H100.", "checks of the proposed structures with the learned potential PET-MAD and D3(BJ) (86 atoms): 31 s on 8 vCPUs (AMD EPYC).", "rev-vdW-DF2 single point of a molecule in the DFT code, with a search for lower electronic states, 2 runs (2 to 5 atoms): 9 to 12 s each on 8 vCPUs (AMD EPYC).", "RPBE single point of a molecule in the DFT code, with a search for lower electronic states, 2 runs (2 to 5 atoms): 5 to 7 s each on 8 vCPUs (AMD EPYC).", "HSE06-D3(BJ) single point of a molecule in the DFT code, with a search for lower electronic states, 2 runs (2 to 5 atoms): 9 to 13 s each on 8 vCPUs (AMD EPYC).", "ωB97M-V single point of a molecule in the DFT code, with a search for lower electronic states, 2 runs (2 to 5 atoms): 19 to 57 s each on 8 vCPUs (AMD EPYC).", "rev-vdW-DF2 single point, with a search for lower electronic states, 3 runs (81 to 84 atoms): 34 to 40 s each on 16 vCPUs (AMD EPYC).", "RPBE single point, with a search for lower electronic states, 3 runs (81 to 84 atoms): 30 to 39 s each on 16 vCPUs (AMD EPYC).", "HSE06-D3(BJ) single point, with a search for lower electronic states (84 atoms): 15 s on one H100.", "ωB97M-V single point, with a search for lower electronic states, 2 runs (81 to 84 atoms): 34 to 35 s each on one H200.", "HSE06-D3(BJ) single point, with a search for lower electronic states, 2 runs (81 to 84 atoms): 14 to 19 s each on one H200.", "r²SCAN+rVV10 force constants by finite differences in the DFT code, 6 runs (81 to 86 atoms): 599 to 951 s each on 16 vCPUs (AMD EPYC 9755, Intel Xeon 6975P-C).", "r²SCAN+rVV10 force constants by finite differences in the DFT code, 2 runs (2 to 5 atoms): 23 to 55 s each on 8 vCPUs (AMD EPYC).", "r²SCAN+rVV10 search for saddles and their ends in the DFT code, with the learned potential PET-MAD choosing the steps (86 atoms): 393 s on 16 vCPUs (AMD EPYC).", "rev-vdW-DF2 single points on 3 structures in the DFT code, with a search for lower electronic states (86 atoms): 167 s on 16 vCPUs (AMD EPYC).", "RPBE single points on 3 structures in the DFT code, with a search for lower electronic states (86 atoms): 153 s on 16 vCPUs (AMD EPYC).", "HSE06-D3(BJ) single points on 3 structures in the DFT code, with a search for lower electronic states (86 atoms): 51 s on one H200.", "search for open lines to the bond with the learned potential PET-MAD and D3(BJ) (86 atoms): 347 s on 16 vCPUs (AMD EPYC)."]}